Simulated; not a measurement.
{"formula": "Rb2Cu2TiS4", "space_group": "P4_2/mcm", "property": "an insulator's quasiparticle gap, with spin–orbit coupling", "method": {"name": "G₀W₀ with spin–orbit coupling, starting from the crystal as relaxed in r²SCAN", "program": "dft", "run_in": "G₀W₀ with spin–orbit coupling", "as_run": ["G₀W₀ from r²SCAN, by the DFT code, on the structure that r²SCAN relaxed in the DFT code, with the screening's full dependence on frequency and without phonons. Each band edge is then moved as spin–orbit coupling moves it in r²SCAN."], "by_quantity": ["band gap, least direct gap: G₀W₀ from r²SCAN, plus r²SCAN's shift by spin–orbit coupling"], "in_general": "One step of many-body perturbation theory corrects the band edges, usually r²SCAN's. With elements beyond Ni, each then moves as spin–orbit coupling moves it in r²SCAN. Excitons and phonons are left out. On 23 heavy-atom crystals it missed measured gaps by 0.2 eV on average and 0.9 at worst, mostly too wide. Beyond those, CsF's was 0.8 too narrow. Those tests extrapolated the basis, where this calculation takes the DFT code's correction for it, and their errors needn't hold where compact d or f levels form a band edge. The DFT code calculates the quasiparticle levels, and r²SCAN's with and without the coupling. Our own scripts extrapolate the first in k-points, apply the DFT code's correction for the incomplete basis, interpolate them onto the crystal's denser bands, and add the coupling's effect.", "caveats": ["No parameter was fitted to measurement, but r²SCAN is G₀W₀'s usual start here because it came nearest to measured gaps in tests, which may have included this crystal."]}, "notes": ["G₀W₀ from r²SCAN, by the DFT code, on the structure that r²SCAN relaxed in the DFT code, with the screening's full dependence on frequency and without phonons. Each band edge is then moved as spin–orbit coupling moves it in r²SCAN."], "caution": "Some of these results are doubtful; see the notes after them.", "structure": {"cell": {"a": 5.591, "c": 13.294}, "sites": [["Rb", "4i", 0.2611, 0.2611, 0], ["Cu", "4e", 0, 0.5, 0.25], ["Ti", "2b", 0, 0, 0.25], ["S", "8o", 0.2387, 0.2387, 0.3454]], "relaxed_in": "r²SCAN", "starting_structure": "a measured one from the Crystallography Open Database"}, "values": {"band_gap_by_G₀W₀_plus_r²SCAN's_shift_by_spin–orbit_coupling_in_eV": 2.97, "least_direct_gap_by_G₀W₀_plus_r²SCAN's_shift_by_spin–orbit_coupling_in_eV": 3.23, "excess_of_the_least_direct_gap_over_the_band_gap_by_G₀W₀_plus_r²SCAN's_shift_by_spin–orbit_coupling_in_eV": 0.26}, "notes_on_the_results": {"notes": ["Band gap in G₀W₀, with spin–orbit coupling: 2.97 eV, indirect, from M to Γ. The least direct gap is 3.23 eV, at Γ. Without the coupling the band gap is 2.98 eV. The steps and the error that follow are of that gap.", "In r²SCAN, G₀W₀'s two edge states lie 1.85 eV apart. With bare exact exchange in place of r²SCAN's exchange and correlation they would lie 11.9 eV apart, so screening takes back 9.0 eV. The quasiparticles' weights Z are 0.71 at the top and 0.76 at the bottom.", "Convergence: 16 k-points, with the screening and the empty bands cut off at 100 eV, give an unconverged 2.73 eV between the final edge states. Extrapolating the mesh, from 8 and 16 points, changes that by −0.02 eV. The DFT code's own correction for the incomplete basis, taken from two further runs on that finer mesh, one without it and one with it and with the program's own choice of bands and screening cutoff, changes those states' separation by +0.27 eV. The numerical error is about ±0.25 eV, mostly from the basis. That error's share from the basis isn't measured for this crystal, but is taken as 40% of the correction, and at least 0.25 eV.", "The compact d levels of Cu and Ti converge very slowly with the basis in GW, so where they form a band edge, the gap rests on the DFT code's correction for that basis, and may be off by a few tenths of an eV. But its accuracy isn't established for Ti, where the error may be larger."], "on_the_method": {"caveats": ["The compact d levels of Cu and Ti converge very slowly with the basis in GW, so where they form a band edge, the gap rests on the DFT code's correction for that basis, and may be off by a few tenths of an eV. But its accuracy isn't established for Ti, where the error may be larger.", "The numerical error is about ±0.25 eV, mostly from the basis. That error's share from the basis isn't measured for this crystal, but is taken as 40% of the correction, and at least 0.25 eV."], "uncertainty_of_the_calculation": {"band gap": "0.25 eV"}}}, "run_times": {"this_calculation": ["G₀W₀@r²SCAN quasiparticle energies with their ground state (18 atoms, 8 k-points, 1,036 bands, 100 eV screening cutoff): 42 s on 4 vCPUs (AMD EPYC).", "G₀W₀@r²SCAN quasiparticle energies with their ground state (18 atoms, 16 k-points, 1,036 bands, 100 eV screening cutoff): 25 s on 16 vCPUs (AMD EPYC).", "G₀W₀@r²SCAN quasiparticle energies without the basis correction, with their ground state (18 atoms, 16 k-points, 1,036 bands, 100 eV screening cutoff): 61 s on 4 vCPUs (Intel Xeon).", "G₀W₀@r²SCAN quasiparticle energies with the basis correction, with their ground state (18 atoms, 16 k-points, 620 bands, 101 eV screening cutoff): 52 s on 4 vCPUs (Intel Xeon).", "r²SCAN+SOC single point with band energies (18 atoms, 32 k-points, with a search for the band edges over many further k-points): 14 s on 16 vCPUs (AMD EPYC).", "r²SCAN single point with band energies (18 atoms, 32 k-points, bands at 1 k-point): 8 s on 4 vCPUs (AMD EPYC).", "Together these used 21 vCPU-minutes."]}}